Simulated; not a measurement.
{"material": "amorphous SiO₂/largely crystalline HfO₂ with an oxide layer of 50% Ga and 50% Tc", "family": "dipole layers between amorphous silica and largely crystalline hafnia", "design": {"dopant": "Ga", "codopant": "Tc", "share": 50}, "added_cations_1e14_per_cm2": {"Ga": 3.63, "Tc": 3.63}, "method": "Learned potentials made this structure. NEP89 quenched the two films, and PET-MAD relaxed them, and then, with every mass set to 25 u, melted the middle of the stack at 5000 K, held it at 3200 K for 4.5 ps, cooled it to 1400 K in 9 ps and then to 100 K, and relaxed it. r²SCAN at 500 eV (PAW, Γ point, dipole correction) then relaxed it for up to 12 steps, towards 0.12 eV/Å. Atoms tagged 0 stayed where the potentials put them, and those tagged 2 moved as one body. The undoped stacks' and crystalline oxides' values were calculated beforehand in the DFT code, with the same PAW files. A threshold shift is the vacuum step of a blank, which is the same stack with a layer of HfO₂, less this stack's. In trials with Tc alone, no chain of bonds joined the silica to the hafnia in 8 of 11 cells. The shift of such a cell is that of two separate faces with the oxide between them, and not of a bonded gate stack.", "check_against_measurements": "This method missed its check: for six elements, differences between mean shifts were 0.32 V off, where 0.25 was allowed and predicting no change gives 0.44. That supports a large change's direction, and not its size. The other quantities are unchecked. No measured shift was compared for Ga. No measured shift was compared for Tc.", "limits": "There is no silicon channel, gate metal or fixed charge, and the layer was put at the interface by hand. The potentials have no explicit long-range electrostatics. PET-MAD's energies favour large dipoles more than r²SCAN's do, so it probably exaggerates differences between layers. The slab's free faces can set its gap. The melt's height is fixed by an assumed volume for each oxide, which the added thickness mostly repeats.", "note": "This is one small glass. Its step scatters from glass to glass by 0.6 to 1.2 V, depending on the layer, so only the mean of many is a prediction. A state's shares are as the DFT code divides it among the atoms, and another division would give other shares.", "zero_of_the_shifts": "The blank only adds HfO₂ to HfO₂, which should shift nothing, yet its vacuum step lies 0.26 ± 0.05 V from that of the stack with no layer, for an unknown cause. So the zero of these shifts is unsure by about that much, and those from the blank were mostly more negative than the measured ones. This layer's mean shift is negative from the blank and positive from the stack with no layer, so the calculation doesn't show which way it moves a threshold.", "threshold_shift_of_all_cells_V": {"mean": -0.066, "standard_error": 0.079, "cells": 108, "mean_from_the_stack_with_no_layer": 0.228}, "r2SCAN": {"vacuum_step_hafnia_less_silica_eV": -2.146, "slab_gap_eV": 1.571, "highest_filled_state_shares": {"Si": 0.0, "O": 0.95, "Hf": 0.03, "Ga": 0.02, "Tc": 0.0}, "lowest_empty_state_shares": {"Si": 0.0, "O": 0.49, "Hf": 0.02, "Ga": 0.0, "Tc": 0.48}, "threshold_shift_V": -0.159, "largest_force_left_eV_per_angstrom": 0.102, "dopants": {"Ga": {"effective_coordination_number": 4.27, "oxygen_bond_angstrom": 1.886, "share_of_its_oxygens_on_Si": 0.24, "share_of_its_oxygens_on_Hf": 0.59}, "Tc": {"effective_coordination_number": 4.05, "oxygen_bond_angstrom": 1.731, "share_of_its_oxygens_on_Si": 0.24, "share_of_its_oxygens_on_Hf": 0.24}}, "Si_O_Si_bridges": 42, "oxygens_on_one_Si": 12, "O_O_bonds": 0}, "structure_from_the_learned_potentials": {"cell_angstrom": [10.5, 10.5, 31.0], "elements": "Si O Si Si Si O O Si O O Si O O O O O Si O Si O O O O Si O Si Si O O O O Si O O O Si Si Si O O O Si Si Si Si O Si O O O O O O Si O O Si O O O O O O O O O Si O O Si O O Hf Hf O O O O Hf O Hf O O O O O O O Hf O O O O Hf Hf O O O Hf Hf O O Hf Hf O O O Hf O O O O O O O Hf Hf O Hf O O O O O O O O Hf O Hf O Hf Hf O O Hf O Hf O Hf O Hf Hf O O O O Ga O O Tc Ga O O O O O O Ga O O O O Ga O O Tc O Tc O Tc O", "tags": "0001010000011000011101010110001101000011101101101010110000110100111010112122212111221112112122221221222122112211222122111122111212112112212211111111111111111111111111111111", "positions_angstrom": [[4.517, 4.554, 6.44], [3.075, 4.313, 7.133], [4.161, 9.939, 6.457], [6.899, 6.335, 11.046], [8.043, 7.101, 6.522], [4.263, 0.457, 10.464], [4.951, 3.144, 5.783], [3.866, 0.668, 8.938], [1.1, 3.578, 8.8], [8.564, 9.489, 8.888], [5.426, 1.963, 6.8], [8.392, 9.848, 11.508], [8.148, 5.334, 10.946], [9.339, 2.092, 8.528], [1.422, 2.11, 6.692], [8.844, 5.83, 5.926], [1.598, 0.598, 7.273], [3.395, 8.994, 18.047], [4.013, 10.379, 11.963], [7.348, 7.817, 10.635], [9.036, 8.365, 6.584], [5.272, 3.739, 12.386], [6.899, 2.22, 7.366], [0.438, 7.52, 11.594], [2.257, 0.732, 8.751], [5.181, 5.183, 13.097], [8.589, 8.786, 10.333], [7.51, 6.721, 8.02], [4.508, 1.939, 8.154], [8.569, 0.456, 6.631], [0.42, 8.807, 12.607], [0.93, 10.353, 12.804], [5.689, 4.797, 7.546], [2.456, 7.628, 13.759], [2.621, 10.382, 6.237], [6.006, 6.187, 8.319], [9.541, 4.578, 6.641], [8.461, 1.982, 7.147], [5.162, 5.106, 14.713], [3.879, 5.975, 12.469], [10.39, 0.86, 12.04], [9.264, 9.726, 7.421], [9.93, 0.816, 14.98], [3.224, 7.421, 12.292], [1.624, 3.633, 7.247], [10.387, 6.078, 12.137], [8.772, 0.671, 12.324], [5.227, 0.574, 5.985], [6.363, 6.192, 12.561], [0.638, 4.596, 6.382], [10.04, 2.485, 14.836], [5.017, 7.252, 7.598], [8.718, 0.396, 13.956], [2.092, 9.993, 18.161], [9.304, 4.631, 8.275], [4.519, 5.859, 5.449], [5.155, 7.275, 5.971], [0.322, 10.137, 7.466], [5.796, 5.962, 9.9], [5.067, 0.707, 12.847], [6.736, 7.377, 5.588], [2.014, 7.341, 11.211], [4.384, 8.617, 5.55], [4.37, 9.854, 8.096], [9.999, 7.965, 10.36], [9.987, 3.683, 10.758], [9.4, 4.792, 11.801], [8.979, 3.137, 6.125], [4.167, 8.724, 12.047], [10.008, 3.449, 9.16], [2.444, 0.116, 12.342], [8.976, 4.121, 13.214], [3.659, 2.869, 24.031], [1.776, 6.663, 21.425], [8.902, 1.458, 23.546], [3.661, 1.497, 25.506], [1.912, 3.987, 23.729], [0.11, 0.383, 21.303], [0.16, 2.872, 24.027], [9.652, 0.43, 16.498], [1.926, 1.197, 21.398], [8.469, 0.856, 19.253], [5.408, 1.458, 23.545], [3.657, 6.757, 25.476], [0.818, 0.187, 14.405], [10.34, 5.955, 20.127], [7.454, 0.161, 21.481], [1.914, 9.244, 23.717], [6.841, 3.782, 20.045], [5.25, 2.372, 19.933], [7.16, 4.318, 25.55], [3.652, 2.556, 22.004], [3.656, 4.315, 25.551], [0.163, 8.127, 23.997], [5.408, 5.465, 25.115], [8.908, 3.984, 23.735], [7.122, 9.041, 17.811], [3.666, 9.553, 25.535], [8.913, 0.202, 25.123], [3.85, 9.121, 20.21], [5.408, 3.985, 23.739], [0.162, 4.317, 25.544], [7.162, 8.124, 24.002], [5.535, 1.088, 21.458], [0.159, 6.757, 25.469], [5.405, 6.712, 23.523], [4.762, 7.283, 19.594], [8.817, 6.998, 21.33], [5.417, 9.242, 23.72], [1.912, 6.717, 23.519], [1.999, 7.686, 19.726], [8.853, 3.322, 20.222], [7.157, 1.499, 25.507], [0.164, 9.555, 25.535], [0.162, 1.498, 25.496], [3.248, 6.81, 18.151], [3.664, 8.124, 23.999], [7.157, 6.757, 25.478], [8.982, 1.516, 21.329], [3.911, 4.979, 17.838], [6.62, 4.044, 18.084], [3.636, 7.677, 21.826], [8.904, 6.713, 23.52], [7.166, 9.554, 25.541], [0.293, 2.856, 21.831], [7.032, 2.645, 21.891], [0.155, 7.756, 21.935], [1.911, 5.465, 25.108], [8.237, 2.679, 16.547], [7.157, 2.871, 24.032], [2.309, 10.448, 19.694], [5.551, 6.589, 21.324], [8.909, 5.465, 25.11], [8.848, 8.342, 19.822], [7.07, 7.891, 21.89], [5.415, 0.203, 25.124], [1.916, 1.461, 23.544], [0.403, 3.794, 19.962], [8.912, 9.242, 23.718], [1.915, 0.203, 25.121], [0.046, 2.857, 18.298], [5.366, 4.547, 16.651], [0.064, 7.546, 18.651], [1.327, 6.459, 17.534], [0.679, 9.295, 17.958], [2.246, 4.961, 20.563], [0.401, 7.765, 15.466], [9.306, 1.646, 17.806], [5.645, 9.927, 20.009], [3.722, 0.009, 21.696], [8.436, 3.455, 14.955], [7.559, 9.782, 19.769], [6.918, 2.813, 14.376], [7.611, 8.18, 15.24], [7.381, 5.673, 20.718], [8.966, 7.016, 17.41], [1.478, 5.274, 14.945], [2.137, 2.57, 19.903], [6.116, 2.175, 12.651], [7.739, 1.83, 11.923], [4.428, 2.689, 16.058], [6.112, 6.57, 16.961], [8.231, 5.034, 15.53], [3.655, 3.566, 20.454], [4.249, 0.014, 15.174], [5.343, 0.615, 17.548], [4.126, 1.022, 16.492], [2.433, 0.773, 17.166], [7.45, 7.679, 16.821], [5.053, 4.757, 20.816], [1.809, 6.877, 15.267], [3.353, 7.161, 16.152]]}, "structure_after_r2SCAN": {"cell_angstrom": [10.5, 10.5, 31.0], "elements": "Si O Si Si Si O O Si O O Si O O O O O Si O Si O O O O Si O Si Si O O O O Si O O O Si Si Si O O O Si Si Si Si O Si O O O O O O Si O O Si O O O O O O O O O Si O O Si O O Hf Hf O O O O Hf O Hf O O O O O O O Hf O O O O Hf Hf O O O Hf Hf O O Hf Hf O O O Hf O O O O O O O Hf Hf O Hf O O O O O O O O Hf O Hf O Hf Hf O O Hf O Hf O Hf O Hf Hf O O O O Ga O O Tc Ga O O O O O O Ga O O O O Ga O O Tc O Tc O Tc O", "tags": "0001010000011000011101010110001101000011101101101010110000110100111010112122212111221112112122221221222122112211222122111122111212112112212211111111111111111111111111111111", "positions_angstrom": [[4.517, 4.554, 6.44], [3.075, 4.313, 7.133], [4.161, 9.939, 6.457], [6.913, 6.41, 11.034], [8.043, 7.101, 6.522], [4.27, 0.499, 10.463], [4.951, 3.144, 5.783], [3.866, 0.668, 8.938], [1.1, 3.578, 8.8], [8.564, 9.489, 8.888], [5.426, 1.963, 6.8], [8.395, 9.939, 11.514], [8.198, 5.457, 10.944], [9.339, 2.092, 8.528], [1.422, 2.11, 6.692], [8.844, 5.83, 5.926], [1.598, 0.598, 7.273], [3.378, 9.246, 18.053], [4.032, 10.463, 11.972], [7.322, 7.907, 10.651], [9.036, 8.365, 6.584], [5.248, 3.833, 12.37], [6.899, 2.22, 7.366], [0.46, 7.621, 11.606], [2.257, 0.732, 8.751], [5.175, 5.283, 13.07], [8.577, 8.855, 10.353], [7.51, 6.721, 8.02], [4.508, 1.939, 8.154], [8.569, 0.456, 6.631], [0.428, 8.898, 12.638], [0.939, 10.451, 12.803], [5.689, 4.797, 7.546], [2.469, 7.744, 13.758], [2.621, 10.382, 6.237], [6.006, 6.187, 8.319], [9.541, 4.578, 6.641], [8.461, 1.982, 7.147], [5.163, 5.254, 14.689], [3.872, 6.078, 12.459], [10.405, 0.942, 12.009], [9.264, 9.726, 7.421], [9.941, 0.998, 14.967], [3.244, 7.53, 12.285], [1.624, 3.633, 7.247], [10.463, 6.147, 12.127], [8.786, 0.779, 12.295], [5.227, 0.574, 5.985], [6.373, 6.263, 12.544], [0.638, 4.596, 6.382], [10.047, 2.662, 14.853], [5.017, 7.252, 7.598], [8.731, 0.582, 13.938], [2.072, 10.242, 18.166], [9.304, 4.631, 8.275], [4.519, 5.859, 5.449], [5.155, 7.275, 5.971], [0.322, 10.137, 7.466], [5.814, 5.993, 9.908], [5.085, 0.81, 12.837], [6.736, 7.377, 5.588], [2.036, 7.49, 11.205], [4.384, 8.617, 5.55], [4.37, 9.854, 8.096], [9.988, 8.041, 10.402], [9.983, 3.731, 10.759], [9.448, 4.889, 11.774], [8.979, 3.137, 6.125], [4.209, 8.814, 12.075], [10.008, 3.449, 9.16], [2.463, 0.185, 12.358], [9.0, 4.255, 13.205], [3.624, 3.061, 24.024], [1.756, 6.875, 21.417], [8.867, 1.65, 23.539], [3.626, 1.689, 25.499], [1.876, 4.179, 23.722], [0.08, 0.602, 21.298], [0.125, 3.065, 24.02], [9.658, 0.621, 16.489], [1.888, 1.426, 21.394], [8.44, 1.078, 19.237], [5.372, 1.651, 23.538], [3.622, 6.949, 25.47], [0.815, 0.346, 14.389], [10.32, 6.18, 20.092], [7.426, 0.374, 21.475], [1.879, 9.436, 23.71], [6.819, 4.002, 20.051], [5.21, 2.595, 19.929], [7.124, 4.51, 25.543], [3.618, 2.776, 21.991], [3.621, 4.507, 25.545], [0.127, 8.319, 23.991], [5.372, 5.657, 25.108], [8.873, 4.176, 23.728], [7.141, 9.307, 17.754], [3.63, 9.745, 25.529], [8.877, 0.395, 25.116], [3.818, 9.351, 20.214], [5.372, 4.177, 23.733], [0.126, 4.51, 25.537], [7.127, 8.316, 23.995], [5.5, 1.308, 21.455], [0.123, 6.949, 25.462], [5.37, 6.904, 23.516], [4.741, 7.518, 19.592], [8.779, 7.21, 21.317], [5.381, 9.434, 23.714], [1.876, 6.909, 23.512], [1.984, 7.912, 19.722], [8.829, 3.543, 20.243], [7.121, 1.691, 25.5], [0.128, 9.747, 25.529], [0.126, 1.69, 25.49], [3.254, 7.052, 18.137], [3.628, 8.317, 23.992], [7.121, 6.95, 25.471], [8.955, 1.732, 21.324], [3.955, 5.243, 17.796], [6.638, 4.264, 18.091], [3.605, 7.882, 21.819], [8.868, 6.906, 23.513], [7.131, 9.746, 25.534], [0.265, 3.07, 21.821], [6.993, 2.85, 21.879], [0.12, 7.948, 21.918], [1.876, 5.657, 25.101], [8.155, 2.804, 16.492], [7.122, 3.063, 24.026], [2.282, 10.69, 19.698], [5.519, 6.805, 21.319], [8.874, 5.657, 25.103], [8.815, 8.549, 19.79], [7.043, 8.105, 21.874], [5.379, 0.395, 25.118], [1.88, 1.653, 23.537], [0.363, 4.014, 19.933], [8.876, 9.434, 23.711], [1.88, 0.395, 25.115], [-0.019, 3.105, 18.266], [5.43, 4.789, 16.638], [0.065, 7.782, 18.655], [1.332, 6.729, 17.492], [0.663, 9.535, 17.969], [2.222, 5.189, 20.536], [0.43, 8.052, 15.449], [9.261, 1.867, 17.765], [5.62, 10.143, 20.006], [3.692, 0.228, 21.701], [8.409, 3.6, 14.906], [7.536, 10.008, 19.766], [6.899, 2.98, 14.298], [7.604, 8.448, 15.184], [7.347, 5.888, 20.716], [9.001, 7.283, 17.314], [1.429, 5.507, 15.032], [2.091, 2.798, 19.89], [6.125, 2.281, 12.585], [7.757, 1.936, 11.868], [4.442, 2.921, 16.108], [6.177, 6.813, 16.928], [8.154, 5.172, 15.505], [3.627, 3.784, 20.437], [4.334, 0.251, 15.233], [5.331, 0.871, 17.635], [4.149, 1.261, 16.54], [2.435, 1.019, 17.167], [7.482, 7.952, 16.764], [5.022, 4.979, 20.814], [1.808, 7.106, 15.307], [3.376, 7.429, 16.148]]}, "run_times": ["melt and quench of 2 cells with the learned potential PET-MAD, 64 runs (172 atoms): 3,094 to 6,171 s each on 4 vCPUs (AMD EPYC, Intel Xeon).", "r²SCAN relaxation, 128 runs (172 atoms): 133 to 1,219 s each on 16 vCPUs (AMD EPYC, Intel Xeon).", "HSE06 single point, 4 runs (172 atoms): 680 to 1,584 s each on 16 vCPUs (AMD EPYC, Intel Xeon)."]}